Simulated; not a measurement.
{"formula": "La4CoPt", "space_group": "C2/c", "property": "optical response and colour of a metal", "method": {"name": "r²SCAN", "program": "dft", "known_error": "In our tests on 21 metals, its reflectance near 633 nm missed the measured one by 4 percentage points in the median, but by 19 to 28 in copper, TiN and AuAl₂, and in an earlier test by 38 in VN."}, "notes": ["The spectrum is that of independent particles, without local fields or spin–orbit coupling. The free electrons' damping isn't calculated, but taken as 0.1 eV. The transitions between bands are smeared by 0.1 eV, and their lifetimes, which would smooth peaks and dips, are left out.", "A reflectance is a flat surface's at normal incidence, and the colour is that of its mirror reflection in daylight. They and ε are means over polarisations. The film is free-standing and has that mean ε, and the sunlight is AM1.5G. The sphere is far smaller than the wavelength, and a value for a range is a mean over photon energy.", "r²SCAN misplaces the f levels of La, so the transitions from or to them are unreliable.", "The lowest plasmon is taken as the first energy at which ε₁ rises through zero with an ε₂ under 2, or under 5 if that zero is sharp. The strongest peak of energy loss can lie far higher. Over 8 eV ε₁ often grazes zero, so the plasmon can be many eV wide, and another zero could have counted. Its energy hasn't been tested against measurement.", "The remaining notes are on the crystal's structure and ground state.", "r²SCAN puts the magnetic metals Cr, Fe and Co too low in energy beside many of their compounds, so one that has been made can seem unstable, most of all where that element is among its competing phases."], "caution": "The crystal's structure or ground state is in some doubt; see the notes after the results.", "structure": {"cell": {"a": 9.111, "b": 14.015, "c": 7.168, "beta": 128.79}, "sites": [["La", "8f", 0.1752, 0.2394, 0.183], ["La", "8f", 0.2424, 0.0072, 0.7963], ["Co", "4e", 0, 0.1174, 0.25], ["Pt", "4e", 0, 0.626, 0.25]], "relaxed_in": "r²SCAN", "starting_structure": "a calculated one from the Alexandria database"}, "values": {"unscreened_plasma_energy_of_free_electrons_eV": 1.99, "least_unscreened_plasma_energy_over_polarisations_eV": 1.77, "polarisation_of_plasmon_and_onset": "in the direction in which the crystal conducts best", "lowest_plasmon_eV": 11.25, "interband_onset_eV": null, "reflectance_percent": {"450 nm": 49, "550 nm": 49, "633 nm": 48, "650 nm": 48}, "permittivity_at_633_nm": {"ε1": 2.4, "ε2": 16}, "interband_ε2": {"0.5 eV": 70, "0.75 eV": 47, "1 eV": 33, "1.25 eV": 25, "1.5 eV": 19, "2 eV": 16, "3 eV": 12, "5 eV": 8.0}, "colour_CIELAB": {"L*": 75, "a*": -1, "b*": 0, "C*": 1}, "sunlight_absorbed_by_an_opaque_piece_percent": 45, "daylight_through_a_10_nm_film_percent": 27, "width_of_hyperbolic_range_eV": 0.0, "absorption_of_a_small_sphere_in_water_um2_per_um3": {"400 to 700 nm": 17, "700 to 1350 nm": 6.6}, "mean_interband_ε2_from_800_to_2500_nm": 36}, "ground_state": {"method": "r²SCAN", "program": "dft", "energy_above_hull_meV_per_atom": 72, "magnetic_order": "none"}, "notes_on_the_results": {"notes": ["The free electrons' plasma energy is 1.99 eV (2.1 at 7° from a, 2.1 along b and 1.8 nearly perpendicular to the ab plane). The plasmon is given for light polarised in the direction in which the crystal conducts best. That polarisation's ε₁ first rises through zero at 1.77 eV, but with an ε₂ of 16 that is too damped to count as a plasmon. The lowest zero that is sharp, or has little loss, is the plasmon at 11.25 eV.", "For light polarised in the direction in which the crystal conducts best, the ε₂ of the transitions between bands is already over 1 at 0.3 eV, the lowest energy that is looked at, so no onset is given. A clear window, in which it stays under 1 just above the plasmon, is looked for only where the plasmon lies under 5 eV.", "At 633 nm, depending on the polarisation, the reflectance runs from 46 to 49%, a contrast of 4 points by the unrounded values.", "The absorption of a small sphere of it in water has no strong, clear peak between 0.5 and 5 eV, but rises to 66 μm² per μm³ by 5 eV. The sphere's plasmon needs ε₁ near −3.5 and a small ε₂.", "From 0.54 eV to 1.77 eV, ε₁ is negative for one polarisation and positive for another, and that is the widest of several such stretches. But to count as hyperbolic it has to be larger in size than ε₂ in both, and no such range is 0.05 eV wide. Within that stretch it comes nearest at 1.36 eV, where ε is −8.0 + 22i along a and 2.4 + 20i perpendicular to the ab plane.", "The remaining notes are on the crystal's structure and ground state.", "The crystal's relaxation moved far from the starting structure."]}, "run_times": {"this_property": ["r²SCAN single point with independent-particle optics (12 atoms, 168 k-points, 84-point k-mesh for the optics, 293 bands, k·p interpolation between the k-points): 2.4 min on 16 vCPUs (Intel Xeon)."]}}